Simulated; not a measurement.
{"formula": "LuFeTeO6", "space_group": "P-31c", "property": "altermagnetism and spin splitting", "method": {"name": "r²SCAN+U (U = 2.5 eV on Fe)", "program": "dft", "known_error": "Its classing of a given order agreed with a second analysis for all 137 antiferromagnets in our tests, so it is as sure as the calculated order and structure."}, "notes": ["The values leave out spin–orbit coupling.", "The remaining notes are on the crystal's structure and ground state.", "In our tests on oxides, the gap in r²SCAN with a U missed measured ones by 0.5 eV on average, and was about as often too wide as too narrow.", "r²SCAN+U can choose the wrong magnetic order, or give one to a crystal that really has none."], "values": {"is_altermagnet": false, "largest_spin_moment_within_a_sphere_μB": 4.02}, "structure": {"cell": {"a": 5.145, "c": 9.493}, "sites": [["Lu", "2b", 0, 0, 0], ["Fe", "2c", "1/3", "2/3", 0.25], ["Te", "2d", "2/3", "1/3", 0.25], ["O", "12i", 0.0146, 0.364, 0.6373]], "relaxed_in": "r²SCAN+U (U = 2.5 eV on Fe)", "starting_structure": "a guess, made by putting other elements into another crystal's structure, and relaxing or resizing it with learned potentials"}, "ground_state": {"method": "r²SCAN+U", "program": "dft", "energy_above_hull_meV_per_atom": 4, "magnetic_order": "antiferromagnetic"}, "notes_on_the_results": {"notes": ["In the calculated order, spins are opposed in 2/3 of the Fe–Fe pairs at 5.15 Å and in 1/3 at 5.60 Å. The real crystal's pattern can be another.", "It isn't an altermagnet, since a translation takes one spin's atoms to the other's, which makes the two spins' bands the same at every k-point. None of the orders that were searched is one."]}}